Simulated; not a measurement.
{"formula": "BeGeAs2", "space_group": "I-42d", "property": "band gap", "method": {"name": "HSE06, without phonons or spin–orbit coupling, but for the values that name the coupling", "program": "dft", "known_error": "In our tests on 150 semiconductors to which it gave 1 to 4 eV, HSE06 missed the measured gap by 0.3 eV on average, and was up to about 1 eV too narrow in ionic ones."}, "notes": ["HSE06's band edges were sought on its k-mesh, at points where the ground state's bands lie at or near their edges, and where its own levels pointed to a narrower gap. So a place that symmetry doesn't fix is usually taken from those bands, and is only rough.", "The change that spin–orbit coupling makes to the gap is from HSE06 made self-consistent with it.", "In our tests on 16 gaps under 4 eV, HSE06 with the coupling was 0.2 eV narrower than measured on average, and it can be 1 eV narrower in an ionic crystal.", "Coordinates of k are in the reciprocal axes of the conventional cell."], "structure": {"cell": {"a": 5.399, "c": 10.85}, "sites": [["Be", "4a", 0, 0, 0], ["Ge", "4b", 0, 0, 0.5], ["As", "8d", 0.2217, 0.25, 0.125]], "relaxed_in": "r²SCAN", "starting_structure": "a calculated one from the Materials Project"}, "values": {"band_gap_eV": 1.3, "gap_type": "indirect", "valence_top_at": "Γ", "conduction_bottom_at": "near k = (0, 0, 0.89)", "least_direct_gap_eV": 1.71, "least_direct_gap_at": "Γ", "band_gap_with_spin_orbit_eV": 1.18, "least_direct_gap_with_spin_orbit_eV": 1.59}, "ground_state": {"method": "r²SCAN", "program": "dft", "energy_above_hull_meV_per_atom": 0, "band_gap_eV": 0.92, "magnetic_order": "none"}, "run_times": {"this_property": ["HSE06 single point with band energies (8 atoms, 5×5×5 k-mesh, bands at 4 k-points): 1.8 min on 16 vCPUs (Intel Xeon).", "r²SCAN+SOC single point with band energies (8 atoms, 75 k-points, with a search for the band edges): 74 s on 16 vCPUs (Intel Xeon).", "HSE06+SOC single point with band energies (8 atoms, 5×5×5 k-mesh, bands at 1 k-point): 5.2 min on 16 vCPUs (AMD EPYC).", "Together these used 2.2 vCPU-hours."]}}